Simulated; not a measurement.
{"material": "amorphous La₀.₈Si₀.₂O₀.₉₇N₀.₄₂ on Si", "family": "amorphous insulators on silicon, germanium and other cubic channels", "design": {"channel": "Si", "host": "La", "guest": "Si", "share": 0.2, "nitrogen": 0.3}, "what": "one periodic stack of amorphous La₀.₈Si₀.₂O₀.₉₇N₀.₄₂ and Si(001), with two interfaces", "formula": "La37N23O55Si97", "method": "A stack is periodic, with two abrupt interfaces on Si(001), and has no native oxide, interlayer, hydrogen or fixed charge. The insulator has just enough extra anions to take the electrons of the faces' cut bonds. The insulator was melted and quenched between the faces by the learned potential PET-MAD, with every mass set to 25 u, under restraints that keep the channel whole, its back bonds free of anions, the anions apart and the film unpolarised. Then r²SCAN relaxed it for up to about eight steps at one k-point, with the channel's inner planes held, and lined up the two sides by the potentials at their atoms. The insulator's edges are medians over 6 cells of the glass alone, which PET-MAD quenched and r²SCAN relaxed. They are from PBE0 with 1/ε∞ of exact exchange, in one snapshot of PET-MAD's zero-point and 300 K vibrations. The channel's edges are HSE06's at r²SCAN's lattice, with the valence edge raised as spin–orbit coupling raises r²SCAN's. The code is our DFT code, but for the channel's lattice and spin–orbit shift and the glass's ε∞, which are VASP's.", "check_against_measurements": {"summary": "This method failed its check, against internal photoemission from one group on 12 channels and photoemission from seven groups on silicon. Between channels, a change in the insulator's conduction edge over the channel's valence edge was 0.68 eV off (root mean square), where 0.5 was allowed and predicting no change gives 0.70. A change of insulator was 0.69 eV off for electrons, against 0.64, and 0.87 for holes, against 0.92. Without silica, both were about twice as far off as predicting no change. Against internal photoemission, the conduction edges of insulators other than silica lay 0.5 eV too low on silicon, on average, and 0.5 eV too high on germanium. Barriers for holes were 0.7 eV too high on average, and Al₂O₃'s and HfO₂'s on silicon 0.9 to 2.3 eV too high. Nine of the alloy channels weren't compared, SiGe among them. The channel's gap, which the barrier for electrons subtracts, is unchecked, as are the density, the permittivity and the bonds.", "properties": {}}, "caveats": ["The potential feels no long-range field, and it sets where the ions near the interface end up, and so the interface's dipole. Melting eight pairs again in r²SCAN moved their mean barriers by up to 0.7 eV, and the standard errors leave that out.", "A stack has a gap if r²SCAN gives it over 0.3 eV at its one k-point. The others are averaged in, and the mean is unsound if they are the majority.", "By our own rule, a cell is partly crystallised if its cations' strongest Bragg peak is over half a perfect crystal's. Glassy ones have 0.15 to 0.4 of it, and some lie between.", "The hybrid's gaps of these glasses can miss those of real films by about 2 eV either way. Silica's is 9.9 eV against a measured 8.9 (Afanas'ev and Stesmans, 2000)."], "against_photoemission": "This very pair wasn't compared. In the check's AlLaO₃ on Si, the insulator's conduction edge over the channel's valence edge is within 0.1 eV of one group's measured value, and the barrier for holes is 0.36 eV above what follows from that group's gap of the insulator. In the check's LaLuO₃ on Si, the insulator's conduction edge over the channel's valence edge is 0.12 eV below one group's measured value, and the barrier for holes is 0.21 eV above what follows from that group's gap of the insulator. In the check's LaScO₃ on Si, the insulator's conduction edge over the channel's valence edge is 0.18 eV below one group's measured value, and the barrier for holes is within 0.1 eV of what follows from that group's gap of the insulator. Nitrogen moves the valence edge, and this design may miss by another amount.", "this_stack": {"electron_barrier_ev": null, "hole_barrier_ev": null, "r2scan_gap_at_one_k_point_ev": 0.166}, "mean_of_all_stacks": {"electron_barrier_ev": null, "hole_barrier_ev": null, "percent_with_a_gap": 30.0}, "partly_crystallised": false, "strongest_bragg_peak_of_the_cations": 0.241, "mean_atom_of_the_channel_faces": {"bonds_to_insulator_anions": 1.812, "bonds_to_insulator_cations": 0.0, "bonds_along_the_face": 0.0, "share_with_under_four_bonds": 0.188}, "largest_force_left_ev_angstrom": 0.429, "quench_ps": 13.8, "structure_from_learned_potential": {"lattice_angstrom": [[10.88, 0.0, 0.0], [0.0, 10.88, 0.0], [0.0, 0.0, 33.27]], "sites_fractional": [["Si", 0.004, 0.0025, 0.3991], ["Si", 0.2032, 0.2096, 0.4102], ["Si", 0.0109, 0.5287, 0.411], ["Si", 0.232, 0.7162, 0.4086], ["Si", 0.5255, 0.017, 0.4122], ["Si", 0.7413, 0.2197, 0.4153], ["Si", 0.5421, 0.5383, 0.409], ["Si", 0.7931, 0.796, 0.4114], ["Si", 0.1135, 0.3712, 0.3702], ["Si", 0.3726, 0.1221, 0.3722], ["Si", 0.1356, 0.8685, 0.3661], ["Si", 0.3799, 0.6148, 0.3682], ["Si", 0.6342, 0.3737, 0.3746], ["Si", 0.8707, 0.1287, 0.3645], ["Si", 0.6294, 0.8741, 0.3697], ["Si", 0.8758, 0.6362, 0.369], ["Si", 0.9977, 0.2526, 0.3259], ["Si", 0.2561, 0.0001, 0.3272], ["Si", 0.0021, 0.7508, 0.3263], ["Si", 0.2468, 0.4931, 0.3283], ["Si", 0.5005, 0.253, 0.3306], ["Si", 0.7462, 0.999, 0.3261], ["Si", 0.5002, 0.75, 0.3283], ["Si", 0.7521, 0.5005, 0.3297], ["Si", 0.125, 0.125, 0.2861], ["Si", 0.375, 0.375, 0.2861], ["Si", 0.125, 0.625, 0.2861], ["Si", 0.375, 0.875, 0.2861], ["Si", 0.625, 0.125, 0.2861], ["Si", 0.875, 0.375, 0.2861], ["Si", 0.625, 0.625, 0.2861], ["Si", 0.875, 0.875, 0.2861], ["Si", 0.0, 0.0, 0.2453], ["Si", 0.25, 0.25, 0.2453], ["Si", 0.0, 0.5, 0.2453], ["Si", 0.25, 0.75, 0.2453], ["Si", 0.5, 0.0, 0.2453], ["Si", 0.75, 0.25, 0.2453], ["Si", 0.5, 0.5, 0.2453], ["Si", 0.75, 0.75, 0.2453], ["Si", 0.125, 0.375, 0.2044], ["Si", 0.375, 0.125, 0.2044], ["Si", 0.125, 0.875, 0.2044], ["Si", 0.375, 0.625, 0.2044], ["Si", 0.625, 0.375, 0.2044], ["Si", 0.875, 0.125, 0.2044], ["Si", 0.625, 0.875, 0.2044], ["Si", 0.875, 0.625, 0.2044], ["Si", 0.0, 0.25, 0.1635], ["Si", 0.25, 0.0, 0.1635], ["Si", 0.0, 0.75, 0.1635], ["Si", 0.25, 0.5, 0.1635], ["Si", 0.5, 0.25, 0.1635], ["Si", 0.75, 0.0, 0.1635], ["Si", 0.5, 0.75, 0.1635], ["Si", 0.75, 0.5, 0.1635], ["Si", 0.125, 0.125, 0.1226], ["Si", 0.375, 0.375, 0.1226], ["Si", 0.125, 0.625, 0.1226], ["Si", 0.375, 0.875, 0.1226], ["Si", 0.625, 0.125, 0.1226], ["Si", 0.875, 0.375, 0.1226], ["Si", 0.625, 0.625, 0.1226], ["Si", 0.875, 0.875, 0.1226], ["Si", 0.9999, 0.9966, 0.0829], ["Si", 0.2556, 0.249, 0.0816], ["Si", 0.9992, 0.4952, 0.0822], ["Si", 0.2518, 0.7547, 0.0815], ["Si", 0.4982, 0.9976, 0.0798], ["Si", 0.7518, 0.2527, 0.0819], ["Si", 0.4986, 0.5004, 0.0805], ["Si", 0.7509, 0.75, 0.0797], ["Si", 0.1309, 0.3745, 0.0419], ["Si", 0.3732, 0.1235, 0.0382], ["Si", 0.1224, 0.8768, 0.0408], ["Si", 0.3752, 0.6309, 0.0395], ["Si", 0.6279, 0.3759, 0.04], ["Si", 0.8808, 0.1253, 0.0432], ["Si", 0.622, 0.873, 0.0368], ["Si", 0.876, 0.6165, 0.04], ["Si", 0.0285, 0.2272, 0.0018], ["Si", 0.2238, 0.0198, 0.9967], ["Si", 0.0394, 0.7057, 0.0045], ["Si", 0.2099, 0.5425, 0.0041], ["Si", 0.5225, 0.2317, 0.9994], ["Si", 0.7382, 0.022, 0.0017], ["Si", 0.52, 0.725, 0.9936], ["Si", 0.733, 0.5146, 0.9953], ["O", 0.1053, 0.8244, 0.6179], ["La", 0.5405, 0.4946, 0.5503], ["Si", 0.1828, 0.6548, 0.8502], ["N", 0.2707, 0.9595, 0.5341], ["O", 0.1003, 0.526, 0.8566], ["Si", 0.5142, 0.248, 0.7331], ["La", 0.4755, 0.0589, 0.5544], ["O", 0.0531, 0.0532, 0.8006], ["N", 0.1041, 0.7787, 0.8688], ["N", 0.1235, 0.1268, 0.974], ["La", 0.0185, 0.4854, 0.9312], ["La", 0.2439, 0.7701, 0.7374], ["Si", 0.27, 0.37, 0.7028], ["O", 0.9575, 0.131, 0.5217], ["N", 0.3895, 0.802, 0.6803], ["La", 0.1068, 0.6249, 0.6616], ["La", 0.5412, 0.9216, 0.7756], ["O", 0.4754, 0.9672, 0.4561], ["La", 0.3636, 0.4022, 0.9122], ["O", 0.1242, 0.4463, 0.5117], ["La", 0.5176, 0.284, 0.6325], ["N", 0.2934, 0.293, 0.6572], ["N", 0.8312, 0.4131, 0.8713], ["N", 0.1333, 0.611, 0.4278], ["O", 0.6048, 0.7298, 0.8058], ["O", 0.642, 0.6881, 0.5334], ["O", 0.4954, 0.1003, 0.7224], ["O", 0.7142, 0.9097, 0.7276], ["N", 0.8858, 0.1493, 0.6881], ["O", 0.7757, 0.7249, 0.6424], ["La", 0.0429, 0.3056, 0.6472], ["O", 0.7091, 0.9106, 0.8841], ["O", 0.6318, 0.1173, 0.4245], ["O", 0.968, 0.1346, 0.9034], ["N", 0.3699, 0.3092, 0.7398], ["N", 0.2709, 0.5282, 0.7047], ["O", 0.4757, 0.7498, 0.9479], ["La", 0.461, 0.5939, 0.6725], ["O", 0.3494, 0.5825, 0.5247], ["La", 0.797, 0.5177, 0.6176], ["La", 0.1599, 0.5939, 0.5589], ["N", 0.0954, 0.1021, 0.4285], ["N", 0.0371, 0.7821, 0.7108], ["O", 0.5079, 0.9581, 0.8463], ["La", 0.2583, 0.9697, 0.467], ["O", 0.2903, 0.934, 0.9647], ["La", 0.8372, 0.6271, 0.501], ["O", 0.4772, 0.291, 0.958], ["O", 0.0348, 0.5006, 0.6084], ["O", 0.1309, 0.3153, 0.7151], ["La", 0.0135, 0.2538, 0.8372], ["La", 0.8986, 0.5932, 0.8309], ["O", 0.6622, 0.1163, 0.6423], ["La", 0.6224, 0.3462, 0.8329], ["Si", 0.6462, 0.015, 0.8559], ["La", 0.2055, 0.9505, 0.8389], ["O", 0.3138, 0.9377, 0.7764], ["O", 0.8882, 0.5038, 0.6835], ["La", 0.2233, 0.141, 0.7532], ["N", 0.7919, 0.6612, 0.8895], ["La", 0.0169, 0.2866, 0.477], ["O", 0.1934, 0.0679, 0.894], ["N", 0.7768, 0.4628, 0.9499], ["La", 0.7577, 0.2374, 0.5458], ["La", 0.783, 0.2209, 0.93], ["O", 0.5339, 0.8934, 0.6005], ["La", 0.9047, 0.8496, 0.9125], ["La", 0.2862, 0.4862, 0.4667], ["La", 0.8303, 0.9655, 0.4871], ["Si", 0.7452, 0.5129, 0.9021], ["La", 0.7398, 0.8468, 0.5825], ["N", 0.9043, 0.9047, 0.4223], ["O", 0.9538, 0.3031, 0.9679], ["O", 0.2851, 0.6287, 0.6152], ["Si", 0.1099, 0.1573, 0.9213], ["N", 0.7715, 0.555, 0.7742], ["O", 0.6804, 0.019, 0.5359], ["O", 0.1868, 0.2815, 0.8052], ["N", 0.7304, 0.7626, 0.457], ["Si", 0.6229, 0.6096, 0.7751], ["O", 0.867, 0.02, 0.6158], ["La", 0.0661, 0.9923, 0.564], ["N", 0.2293, 0.5286, 0.9539], ["O", 0.2121, 0.6642, 0.8017], ["Si", 0.8106, 0.1374, 0.6429], ["O", 0.5262, 0.5066, 0.7909], ["O", 0.4173, 0.3534, 0.8487], ["O", 0.7718, 0.4551, 0.5448], ["O", 0.2458, 0.2695, 0.4538], ["O", 0.3088, 0.7654, 0.4486], ["O", 0.8323, 0.2684, 0.6164], ["O", 0.2231, 0.052, 0.6875], ["O", 0.8099, 0.9918, 0.9606], ["La", 0.0266, 0.9615, 0.6664], ["O", 0.5962, 0.5059, 0.8907], ["La", 0.5741, 0.7335, 0.879], ["O", 0.3874, 0.0792, 0.627], ["La", 0.7932, 0.3657, 0.7303], ["N", 0.5802, 0.4927, 0.6189], ["O", 0.5094, 0.5277, 0.4581], ["O", 0.5915, 0.658, 0.7292], ["O", 0.639, 0.1347, 0.9873], ["N", 0.9064, 0.815, 0.5333], ["La", 0.8584, 0.0545, 0.7612], ["La", 0.8157, 0.7113, 0.7111], ["La", 0.555, 0.9523, 0.6729], ["O", 0.6296, 0.6234, 0.9905], ["O", 0.1446, 0.3, 0.9095], ["O", 0.3171, 0.6394, 0.8737], ["O", 0.9326, 0.4766, 0.4494], ["N", 0.549, 0.2632, 0.5599], ["N", 0.1302, 0.1234, 0.619], ["La", 0.5259, 0.748, 0.4779], ["O", 0.61, 0.25, 0.7708], ["N", 0.0211, 0.7198, 0.9543], ["Si", 0.2611, 0.1379, 0.6471], ["O", 0.7116, 0.0137, 0.811], ["La", 0.3156, 0.449, 0.7964], ["La", 0.3239, 0.8384, 0.6129], ["La", 0.2449, 0.7504, 0.9353], ["O", 0.8041, 0.2358, 0.4593], ["O", 0.659, 0.1532, 0.8743], ["O", 0.8768, 0.254, 0.7833], ["O", 0.5908, 0.3295, 0.6995]]}, "structure_after_r2scan": {"lattice_angstrom": [[10.88, 0.0, 0.0], [0.0, 10.88, 0.0], [0.0, 0.0, 33.27]], "sites_fractional": [["Si", 0.9993, 0.0022, 0.4], ["Si", 0.1991, 0.2115, 0.4104], ["Si", 0.0075, 0.5272, 0.4106], ["Si", 0.228, 0.7184, 0.4075], ["Si", 0.52, 0.0189, 0.4107], ["Si", 0.74, 0.2164, 0.4133], ["Si", 0.5119, 0.5105, 0.402], ["Si", 0.7863, 0.7981, 0.4115], ["Si", 0.1107, 0.3707, 0.3702], ["Si", 0.3677, 0.1246, 0.3721], ["Si", 0.1319, 0.8701, 0.3662], ["Si", 0.3711, 0.6224, 0.3642], ["Si", 0.6391, 0.3686, 0.3717], ["Si", 0.8691, 0.127, 0.3636], ["Si", 0.628, 0.8785, 0.3692], ["Si", 0.8738, 0.6379, 0.3699], ["Si", 0.9967, 0.2515, 0.3255], ["Si", 0.2543, 0.9993, 0.3271], ["Si", 0.0007, 0.7499, 0.3264], ["Si", 0.2434, 0.4902, 0.3271], ["Si", 0.4982, 0.2512, 0.3298], ["Si", 0.7456, 0.9988, 0.3253], ["Si", 0.5035, 0.7527, 0.3272], ["Si", 0.7538, 0.5043, 0.3287], ["Si", 0.125, 0.125, 0.2861], ["Si", 0.375, 0.375, 0.2861], ["Si", 0.125, 0.625, 0.2861], ["Si", 0.375, 0.875, 0.2861], ["Si", 0.625, 0.125, 0.2861], ["Si", 0.875, 0.375, 0.2861], ["Si", 0.625, 0.625, 0.2861], ["Si", 0.875, 0.875, 0.2861], ["Si", 0.0, 0.0, 0.2453], ["Si", 0.25, 0.25, 0.2453], ["Si", 0.0, 0.5, 0.2453], ["Si", 0.25, 0.75, 0.2453], ["Si", 0.5, 0.0, 0.2453], ["Si", 0.75, 0.25, 0.2453], ["Si", 0.5, 0.5, 0.2453], ["Si", 0.75, 0.75, 0.2453], ["Si", 0.125, 0.375, 0.2044], ["Si", 0.375, 0.125, 0.2044], ["Si", 0.125, 0.875, 0.2044], ["Si", 0.375, 0.625, 0.2044], ["Si", 0.625, 0.375, 0.2044], ["Si", 0.875, 0.125, 0.2044], ["Si", 0.625, 0.875, 0.2044], ["Si", 0.875, 0.625, 0.2044], ["Si", 0.0, 0.25, 0.1635], ["Si", 0.25, 0.0, 0.1635], ["Si", 0.0, 0.75, 0.1635], ["Si", 0.25, 0.5, 0.1635], ["Si", 0.5, 0.25, 0.1635], ["Si", 0.75, 0.0, 0.1635], ["Si", 0.5, 0.75, 0.1635], ["Si", 0.75, 0.5, 0.1635], ["Si", 0.125, 0.125, 0.1226], ["Si", 0.375, 0.375, 0.1226], ["Si", 0.125, 0.625, 0.1226], ["Si", 0.375, 0.875, 0.1226], ["Si", 0.625, 0.125, 0.1226], ["Si", 0.875, 0.375, 0.1226], ["Si", 0.625, 0.625, 0.1226], ["Si", 0.875, 0.875, 0.1226], ["Si", 0.998, 0.9996, 0.0836], ["Si", 0.2577, 0.2456, 0.0823], ["Si", 0.0014, 0.497, 0.0822], ["Si", 0.2486, 0.7533, 0.0813], ["Si", 0.4974, 0.9982, 0.0799], ["Si", 0.7517, 0.2528, 0.082], ["Si", 0.501, 0.4987, 0.0817], ["Si", 0.7478, 0.7509, 0.0807], ["Si", 0.1261, 0.3646, 0.043], ["Si", 0.3727, 0.1222, 0.0374], ["Si", 0.1247, 0.8852, 0.0412], ["Si", 0.3801, 0.6308, 0.0408], ["Si", 0.6253, 0.374, 0.0401], ["Si", 0.8783, 0.1252, 0.043], ["Si", 0.6213, 0.8734, 0.0373], ["Si", 0.8674, 0.6125, 0.0413], ["Si", 0.0251, 0.2226, 0.0008], ["Si", 0.2262, 0.0213, 0.9951], ["Si", 0.9991, 0.7436, 0.008], ["Si", 0.2492, 0.4988, 0.0064], ["Si", 0.5214, 0.2309, 0.999], ["Si", 0.7365, 0.0221, 0.002], ["Si", 0.5214, 0.7251, 0.9949], ["Si", 0.7274, 0.5112, 0.9962], ["O", 0.0985, 0.8207, 0.6164], ["La", 0.5311, 0.502, 0.5553], ["Si", 0.1741, 0.6508, 0.8524], ["N", 0.2641, 0.9631, 0.5331], ["O", 0.089, 0.5231, 0.8554], ["Si", 0.5093, 0.2489, 0.7348], ["La", 0.4643, 0.0676, 0.5561], ["O", 0.0509, 0.0516, 0.7995], ["N", 0.0964, 0.7735, 0.8726], ["N", 0.1228, 0.126, 0.973], ["La", 0.0092, 0.4818, 0.9316], ["La", 0.2366, 0.7741, 0.7379], ["Si", 0.2649, 0.3735, 0.7038], ["O", 0.9466, 0.1312, 0.5213], ["N", 0.3782, 0.8052, 0.6804], ["La", 0.1018, 0.6252, 0.6631], ["La", 0.5438, 0.9054, 0.7762], ["O", 0.4706, 0.9658, 0.454], ["La", 0.3623, 0.4004, 0.9104], ["O", 0.1251, 0.4473, 0.5131], ["La", 0.5125, 0.2891, 0.6347], ["N", 0.2865, 0.2958, 0.6582], ["N", 0.8251, 0.4106, 0.8732], ["N", 0.1307, 0.6115, 0.4254], ["O", 0.618, 0.7221, 0.8127], ["O", 0.6342, 0.6942, 0.5356], ["O", 0.482, 0.1023, 0.7246], ["O", 0.71, 0.9148, 0.7278], ["N", 0.8818, 0.1518, 0.6881], ["O", 0.7705, 0.7313, 0.6438], ["La", 0.0373, 0.3056, 0.6491], ["O", 0.718, 0.9125, 0.8841], ["O", 0.6261, 0.1205, 0.4231], ["O", 0.9671, 0.1359, 0.9026], ["N", 0.3673, 0.3154, 0.7403], ["N", 0.2659, 0.5319, 0.7059], ["O", 0.4704, 0.7489, 0.9497], ["La", 0.4558, 0.6002, 0.6752], ["O", 0.3522, 0.5961, 0.5217], ["La", 0.7938, 0.5243, 0.6185], ["La", 0.156, 0.5964, 0.5609], ["N", 0.0908, 0.1054, 0.4278], ["N", 0.0289, 0.7871, 0.7114], ["O", 0.5129, 0.9479, 0.8477], ["La", 0.2511, 0.969, 0.467], ["O", 0.2906, 0.9339, 0.9631], ["La", 0.8272, 0.6353, 0.5015], ["O", 0.475, 0.2913, 0.9576], ["O", 0.0309, 0.5045, 0.6094], ["O", 0.1266, 0.3194, 0.7164], ["La", 0.0119, 0.2567, 0.8364], ["La", 0.8867, 0.595, 0.8319], ["O", 0.6557, 0.1159, 0.6422], ["La", 0.6225, 0.3435, 0.8331], ["Si", 0.6484, 0.0116, 0.8553], ["La", 0.1956, 0.9451, 0.8384], ["O", 0.3138, 0.9349, 0.778], ["O", 0.8857, 0.5083, 0.6842], ["La", 0.2306, 0.1405, 0.7537], ["N", 0.7922, 0.6589, 0.8939], ["La", 0.0127, 0.2868, 0.4785], ["O", 0.1925, 0.0672, 0.8931], ["N", 0.7729, 0.4562, 0.9513], ["La", 0.7478, 0.2439, 0.5486], ["La", 0.7803, 0.2181, 0.9292], ["O", 0.5247, 0.8967, 0.6009], ["La", 0.9044, 0.8483, 0.9126], ["La", 0.2763, 0.4926, 0.468], ["La", 0.8139, 0.9756, 0.4868], ["Si", 0.7402, 0.5106, 0.9042], ["La", 0.7303, 0.8553, 0.5838], ["N", 0.8981, 0.905, 0.4228], ["O", 0.9528, 0.3013, 0.967], ["O", 0.287, 0.625, 0.6142], ["Si", 0.1097, 0.1575, 0.9204], ["N", 0.7681, 0.5562, 0.7728], ["O", 0.6677, 0.0267, 0.5365], ["O", 0.1866, 0.2826, 0.8053], ["N", 0.7156, 0.7617, 0.4557], ["Si", 0.6216, 0.6115, 0.7779], ["O", 0.8613, 0.026, 0.6154], ["La", 0.0576, 0.9925, 0.5635], ["N", 0.2271, 0.5229, 0.9588], ["O", 0.2104, 0.6707, 0.8047], ["Si", 0.8039, 0.1406, 0.6436], ["O", 0.5247, 0.5066, 0.7916], ["O", 0.4162, 0.3517, 0.8486], ["O", 0.7618, 0.4615, 0.5462], ["O", 0.2422, 0.2752, 0.4532], ["O", 0.305, 0.7644, 0.4472], ["O", 0.8224, 0.2741, 0.6183], ["O", 0.2149, 0.0564, 0.6883], ["O", 0.8099, 0.9883, 0.9613], ["La", 0.0219, 0.9628, 0.6656], ["O", 0.5921, 0.5074, 0.8924], ["La", 0.5769, 0.7373, 0.8826], ["O", 0.3817, 0.0828, 0.6286], ["La", 0.7901, 0.3678, 0.7302], ["N", 0.5771, 0.4986, 0.6229], ["O", 0.507, 0.538, 0.449], ["O", 0.5765, 0.6822, 0.7365], ["O", 0.6369, 0.1331, 0.9865], ["N", 0.894, 0.8249, 0.5325], ["La", 0.8561, 0.0578, 0.7602], ["La", 0.8114, 0.717, 0.712], ["La", 0.5424, 0.9582, 0.6739], ["O", 0.6322, 0.626, 0.9885], ["O", 0.1444, 0.3013, 0.9097], ["O", 0.3046, 0.6268, 0.8774], ["O", 0.9335, 0.4774, 0.45], ["N", 0.5406, 0.2723, 0.5622], ["N", 0.125, 0.1252, 0.6191], ["La", 0.5134, 0.7511, 0.4815], ["O", 0.6059, 0.248, 0.7721], ["N", 0.0217, 0.7185, 0.96], ["Si", 0.2543, 0.1416, 0.6478], ["O", 0.7117, 0.0085, 0.8104], ["La", 0.3125, 0.4517, 0.7966], ["La", 0.3178, 0.8379, 0.6125], ["La", 0.2436, 0.7473, 0.9381], ["O", 0.804, 0.2334, 0.4567], ["O", 0.6572, 0.1506, 0.8734], ["O", 0.8718, 0.2583, 0.784], ["O", 0.5893, 0.3268, 0.701]]}, "definitions": "The barrier for holes is the channel's valence edge less the insulator's, and that for electrons is the insulator's conduction edge less the channel's. By our own rule, the glass's valence edge passes over one filled level for every 20 anions, which in oxides usually puts it 0.2 to 0.7 eV under the highest, and with nitrogen can put it further. Its conduction edge passes over up to as many empty levels that are spread over fewer than ten atoms.", "notes_on_the_results": {"why_null": "Most of this design's stacks have no gap, so charge can cross their interfaces and pin the line-up. The mean barriers are left null, as are those of each stack with no gap."}, "run_times": ["r²SCAN and HSE06 on the channel's crystal in our DFT code (8 atoms): 26 s on 16 vCPUs (Intel Xeon).", "melt, quench and vibrations of the glass with PET-MAD, 6 runs (98 atoms): 1,778 to 2,466 s each on 4 vCPUs (AMD EPYC).", "r²SCAN relaxation of the glass in our DFT code, 6 runs (98 atoms): 191 to 949 s each on 16 vCPUs (AMD EPYC, Intel Xeon).", "levels of the glass in our DFT code, once with HSE06 and twice with dielectric-dependent PBE0, 6 runs (98 atoms): 305 to 619 s each on 16 vCPUs (AMD EPYC, Intel Xeon).", "melt and quench of the insulator on the channel with PET-MAD, 10 runs (212 atoms): 501 to 1,401 s each on 16 vCPUs (AMD EPYC, Intel Xeon).", "r²SCAN relaxation of the stack in our DFT code, 10 runs (212 atoms): 204 to 372 s each on 16 vCPUs (AMD EPYC, Intel Xeon)."]}